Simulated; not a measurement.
{"formula": "EuTe", "space_group": "Fm-3m", "property": "the band gap in the modified Becke–Johnson potential, a semilocal stand-in for a hybrid", "method": {"name": "the mBJ potential, starting from the crystal as relaxed in r²SCAN+rVV10", "program": "VASP 6.6.1", "run_in": "mBJ", "in_general": "Tran and Blaha's potential (2009) is made for gaps. It is self-consistent on the ground state's structure and magnetic order, without spin–orbit coupling. In our tests against measured gaps, it erred by 0.2 eV without bias for 29 common s–p semiconductors, where r²SCAN was 0.55 too low. mBJ averaged 0.7 too low for wide-gap insulators, 0.4 for empty d shells and 1.3 for copper(I). Open d shells can be far off. VASP gives the potential and its levels, and our own scripts find the band edges.", "caveats": ["In an insulator, potentials of this kind put the f levels of Eu too near the Fermi level. So a real gap that involves them usually comes out too small, and is often missing where the shell holds electrons. With a partly filled shell mBJ's gap can also depend on the program. In our four tests, VASP and an all-electron code differed by 0.2 eV with Gd, and by 0.6 to 1.2 with Eu or Np, in both directions.", "The ground state's runs didn't search the filling of the open d or f shell, so a state of lower energy, perhaps with a gap, may have been missed.", "The authors of mBJ fitted its two parameters to the measured band gaps of 23 solids, and this crystal may have been among them."]}, "notes": ["In an insulator, potentials of this kind put the f levels of Eu too near the Fermi level. So a real gap that involves them usually comes out too small, and is often missing where the shell holds electrons. With a partly filled shell mBJ's gap can also depend on the program. In our four tests, VASP and an all-electron code differed by 0.2 eV with Gd, and by 0.6 to 1.2 with Eu or Np, in both directions."], "structure": {"cell": {"a": 6.507}, "sites": [["Eu", "4a", 0, 0, 0], ["Te", "4b", 0.5, 0.5, 0.5]], "relaxed_in": "r²SCAN+rVV10", "starting_structure": "a measured one from the Crystallography Open Database"}, "values": {"band_gap_in_mBJ_in_eV": 0, "excess_of_the_least_direct_gap_over_the_band_gap_in_mBJ_in_eV": null}, "notes_on_the_results": {"notes": ["Band gap in mBJ, by VASP, on the structure and in the magnetic order that r²SCAN+rVV10 gave: none, as the valence and conduction bands overlap, by at least 0.31 eV. It keeps the ground state's symmetry and order of moments, so a gapped state with the orbitals or the charges ordered otherwise would be missed.", "The potential's strength c, which follows from the cell's mean of |∇ρ|/ρ, is 1.21. Becke and Johnson's own potential has c = 1.", "Band gap in r²SCAN+rVV10 itself, by our DFT code in the ground state: none, as the valence and conduction bands overlap, by at least 0.22 eV.", "Moments within atomic spheres in mBJ: Eu 6.80 μB (r²SCAN+rVV10 has 6.89)."]}, "run_times": {"this_calculation": ["VASP, mBJ ground state and band-edge search, including its r²SCAN start (2 atoms, 7×7×7 k-mesh, spin-polarised): 1.7 min on 16 vCPUs (AMD EPYC)."]}}